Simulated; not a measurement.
{"molecule": "PdF4", "what": "The cross section and rate for the ionisation of palladium tetrafluoride by electrons, with its polarisability, in the gas", "formula": "F4Pd", "about": "Each species is calculated as one molecule in vacuum, in its lowest form found. Molecules are chosen to fill series, and some have never been made.", "series": ["The ions of MF4, in the gas", "The ions of PdFₙ, in the gas"], "method": {"structure": "The lowest form found of the neutral, a triplet, from starts that the learned potential OrbMol-v2 proposed. It was relaxed in ωB97X-D3(BJ), in PySCF.", "cross_section": "The binary-encounter-Bethe (BEB) model of Kim and Rudd (Phys. Rev. A 50, 3954), a formula with no fitted constant, on the binding and kinetic energies of Hartree–Fock orbitals from PySCF 2.15.1. Those are in def2-TZVP. The level with the largest share (85%) of the orbital that ωB97X-D3(BJ)'s ion lacks is moved to ωB97M-V's vertical ionisation energy, as is any that lies above that, and the others keep Hartree–Fock's energies, which are often too deep. The rates depend strongly on those levels, so they're rougher than the peak. It's the total over all the ions that a collision gives, but leaves out excitation followed by autoionisation. Orbitals of like energies are listed together. Atoms beyond Ne have that basis uncontracted, and SBKJC core potentials, after Huo and Kim (Chem. Phys. Lett. 319, 576). Ionisation from those cores is left out.", "on_G₀W₀'s_levels": "The same sum, on ωB97X-D3(BJ)'s orbitals in that basis, with their binding energies from PySCF's G₀W₀ (density-fitted, by analytic continuation), and with no level moved. Each estimates a band of the photoelectron spectrum, without spin–orbit coupling, though beyond about 20 eV a real band often breaks up into satellites. Levels that DFT puts deeper than 40 eV only keep DFT's energies, and are marked so. A level's make-up is Löwdin's, in the free atoms' orbitals. Each spin has levels of its own, which only roughly stand for the ion's multiplets.", "dipole_and_polarisability": "ωB97M-V without its VV10 term, in PySCF, with all electrons in x2c-TZVPPall and diffuse functions. The polarisability is the electronic part alone, from the dipole in small static fields."}, "checks_against_measurements": ["On 1 measured peak cross section of a transition metal's compound, BEB on Hartree–Fock's levels is off by 0.30 Å² (2.0%), but that is too few to judge. BEB on G₀W₀'s levels is off by 9.7%.", "The rates, and the cross sections away from the peak, aren't checked.", "On 23 measured first photoelectron bands of transition metals' compounds (mostly closed shells), G₀W₀ is off by a mean of 0.25 eV (2.6%) and at most 0.7 eV, which passes the limit of 5% that was set beforehand. Their deeper levels aren't checked.", "On 16 measured polarisabilities (of hydrides, halides, three metallocenes and OsO4), ωB97M-V is off by a mean of 0.31 Å³ (3.6%), which passes the limit of 6% that was set beforehand, as do its trends. It had no case like this one, so this counts as unchecked."], "doubts": ["Some of these results are doubtful; see the notes after them."], "vertical_ionisation_energy_eV": {"ωB97M-V": 13.5, "PBE0-D3(BJ)": 13.07, "B2GP-PLYP-D3(BJ)": 14.6, "CCSD(T)": 13.67}, "Hartree–Fock_orbitals_[binding_eV,kinetic_eV,electrons]": [[16.1, 79.4, 1], [17.1, 76.6, 1], [17.1, 98.7, 1, "moved to the ionisation energy"], [17.7, 87.0, 7], [17.8, 93.0, 1], [18.1, 80.7, 2], [18.3, 93.5, 3], [19.1, 82.4, 4], [19.6, 83.7, 2], [21.5, 80.8, 1], [22.6, 84.3, 2], [23.3, 84.6, 2], [24.3, 87.2, 3], [42.9, 105.6, 4], [43.8, 107.2, 4], [76.7, 71.8, 3], [80.8, 72.0, 3], [117.0, 45.6, 1], [120.3, 45.5, 1], [716.7, 1013.5, 8]], "BEB_cross_section_Å²": {"15 eV": 0.0227, "20 eV": 0.453, "30 eV": 2.56, "50 eV": 5.18, "70 eV": 6.41, "100 eV": 7.11, "200 eV": 6.84, "500 eV": 4.7, "1000 eV": 3.04}, "its_peak": {"eV": 127, "Å²": 7.24}, "BEB_rate_coefficient_for_Maxwellian_electrons_m³_per_s": {"kT = 2 eV": {"value": 8e-18, "with_the_methods'_highest_and_lowest_ionisation_energies": [6.5e-18, 1.1e-17]}, "kT = 3 eV": {"value": 1.7e-16, "with_the_methods'_highest_and_lowest_ionisation_energies": [1.5e-16, 1.9e-16]}, "kT = 5 eV": {"value": 2.5e-15, "with_the_methods'_highest_and_lowest_ionisation_energies": [2.4e-15, 2.6e-15]}, "kT = 10 eV": {"value": 2.4e-14, "with_the_methods'_highest_and_lowest_ionisation_energies": [2.4e-14, 2.5e-14]}}, "on_G₀W₀'s_levels": {"G₀W₀_levels_[binding_eV,kinetic_eV,electrons,make-up]": [[13.4, 101.5, 1, "63% F 2p, 36% Pd 4d"], [13.9, 89.9, 1, "87% F 2p"], [14.0, 101.6, 1, "66% F 2p, 33% Pd 4d"], [14.3, 101.0, 2, "69% F 2p, 30% Pd 4d"], [14.5, 87.7, 1, "55% F 2p, 40% Pd 4d"], [14.7, 78.3, 2, "74% F 2p, 20% Pd 4d"], [15.0, 91.1, 2, "100% F 2p"], [15.3, 91.1, 4, "99% F 2p"], [16.2, 84.2, 6, "96% F 2p"], [16.5, 77.5, 2, "52% F 2p, 47% Pd 4d"], [18.2, 83.5, 1, "53% F 2p, 42% Pd 4d"], [18.5, 80.2, 3, "65% Pd 4d, 34% F 2p"], [18.7, 84.2, 2, "54% F 2p, 40% Pd 4d"], [19.0, 77.0, 1, "65% Pd 4d, 34% F 2p"], [19.3, 85.0, 1, "55% F 2p, 38% Pd 4d"], [36.2, 107.3, 4, "94% F 2s"], [37.0, 108.4, 4, "94% F 2s"], [66.8, 71.5, 3, "99% Pd 4p", "DFT's"], [68.1, 71.6, 3, "99% Pd 4p", "DFT's"], [102.9, 45.8, 2, "99% Pd 4s", "DFT's"], [675.0, 1012.9, 8, "100% F 1s", "DFT's"]], "BEB_cross_section_Å²": {"15 eV": 0.0895, "20 eV": 1.48, "30 eV": 4.4, "50 eV": 7.51, "70 eV": 8.83, "100 eV": 9.48, "200 eV": 8.78, "500 eV": 5.87, "1000 eV": 3.76}, "its_peak": {"eV": 114, "Å²": 9.53}, "BEB_rate_coefficient_for_Maxwellian_electrons_m³_per_s": {"kT = 2 eV": 3e-17, "kT = 3 eV": 4.9e-16, "kT = 5 eV": 5.4e-15, "kT = 10 eV": 4.1e-14}, "agreement": "Its first level, at 13.38 eV, is 1% below ωB97M-V's vertical ionisation energy without its spin–orbit shift. Its peak is 32% above that on Hartree–Fock's levels, and its rate at kT = 3 eV is 188% above theirs."}, "in_ωB97M-V": {"dipole_moment_D": 0.01, "mean_polarisability_Å³": 7.88}, "atoms_in_ωB97X-D3(BJ)_Å": "Pd 0.000 0.000 0.000; F -0.372 -0.939 1.533; F -1.736 -0.147 -0.580; F 0.304 1.433 -1.107; F 1.797 -0.346 0.147", "notes_on_the_results": {"doubts": ["The double hybrid lies 1.10 eV outside the other functionals' range for the vertical ionisation energy. Either side may be wrong, as where one determinant describes a species badly.", "In B2GP-PLYP-D3(BJ), PdF4⁺ at the neutral's structure slid away from the electronic state that it started in."]}, "run_times": ["ωB97X-D3(BJ) relaxations of a neutral species, with its vibrations, and its single points in four functionals and with spin–orbit coupling, and its ions at that structure, its Hartree–Fock orbitals and its dipole in small fields, in PySCF (5 atoms): 1,519 s on 4 vCPUs (AMD EPYC).", "ωB97X-D3(BJ) single points of a neutral and its cation, with the neutral's Hartree–Fock orbitals and G0W0 levels, in PySCF (5 atoms): 62 s on 4 vCPUs (AMD EPYC)."]}